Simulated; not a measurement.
{"formula": "NdFe2Si2", "space_group": "I4/mmm", "property": "surface energy and work function", "of": {"face": "(1 0 1)", "terminations": ["Nd, with Fe at 0.93 Å beneath it as cut", "Fe, with Si at 0.49 Å beneath it as cut"]}, "method": {"name": "r²SCAN on a slab", "program": "our DFT code", "known_error": "In our r²SCAN tests on four faces of Fe and Ni, work functions were 0.25 to 1.0 eV too low, and Fe's mean surface energy matched measurement; other magnets' are untested."}, "notes": ["The slab was started in the crystal's magnetic order, and no other was tried at the face.", "The surface stress is rough: in our test on one face of a metal, it went from 0.8 to 1.9 N/m with the mesh and the thickness.", "The moments are sizes, for each element's outermost atoms, however deep those lie. Each is within a sphere whose radius is about 0.4 of its atom's shortest bond, so a change in that bond at the face changes the value by that alone.", "The cut breaks 18.0 Nd–Fe (3.29 Å), 18.0 Nd–Si (3.06 Å), 9.0 Fe–Fe (2.80 Å) and 9.0 Fe–Si (2.42 Å) bonds per nm², for the two new faces together.", "The slab's two sides differ, so its energy and stress are their means, and any pair of numbers is in the order of the terminations.", "The slab is bare and stoichiometric. A learned potential (PET-OMat) chose its cut and starting positions, from which r²SCAN relaxed it, with its middle held. A reconstruction may have been missed, and no other thickness was tried.", "The remaining notes are on the crystal's structure and ground state.", "Nd is calculated as trivalent, with its 4f electrons held in the core, so their moment and levels are left out. Its PAW file is pslibrary's, regenerated with an added f projector that was set by agreement with VASP.", "r²SCAN can give a metal moments that are too large, or that the real one lacks, and can choose the wrong order."], "values": {"mean_surface_energy_J_per_m2": 1.8, "work_function_eV": [2.17, 4.44], "mean_tensile_surface_stress_averaged_over_directions_N_per_m": 0.0, "outer_atoms_move_out_from_slab_middle_A": [{"Nd": -0.15}, {"Fe": -0.41}], "moment_within_spheres_of_topmost_atoms_μB": [{"Fe": 2.59}, {"Fe": 2.61}], "their_moment_within_spheres_in_the_crystal_μB": [{"Fe": 2.66}, {"Fe": 2.66}]}, "structure": {"cell": {"a": 3.958, "c": 10.526}, "sites": [["Nd", "2a", 0, 0, 0], ["Fe", "4d", 0, 0.5, 0.25], ["Si", "4e", 0, 0, 0.3821]], "relaxed_in": "r²SCAN", "starting_structure": "a calculated one from the Materials Project", "slab": {"atoms": 15, "thickness_A": 11.1, "surface_cell": {"a": 3.96, "b": 5.96, "gamma": 109.4}}}, "ground_state": {"method": "r²SCAN", "program": "our DFT code", "energy_above_hull_meV_per_atom": 0, "magnetic_order_without_4f_moments": "ferromagnetic"}, "notes_on_the_results": {"notes": ["Another cut of this face gives 1.81 J/m²."]}, "run_times": {"this_property": ["The learned potential PET-OMat, first guess at the structure, which DFT may not use (5 atoms): 12 s on 4 vCPUs (AMD EPYC).", "The learned potential PET-OMat, screening and relaxations of candidate slabs, 3 runs (at most 96 atoms): from 33 s (1 face) to 2.5 min (13 faces) on 16 vCPUs (AMD EPYC), summing to 4.0 min.", "Our DFT code, r²SCAN relaxation in a fixed cell, 5 runs (spin-polarised, cell with vacuum): from 34 s (15 atoms, 100 k-points, 5 steps) to 2.6 min (30 atoms, 40 k-points, 6 steps) on 16 vCPUs (AMD EPYC), summing to 7.2 min.", "Our DFT code, r²SCAN single point, 9 runs (spin-polarised): from 20 s (10 atoms, 1,300 k-points) to 2.6 min (30 atoms, 70 k-points, cell with vacuum) on 16 vCPUs (AMD EPYC), summing to 10 min.", "Our DFT code, r²SCAN single point (5 atoms, 2,450 k-points, spin-polarised): 1.9 min on 4 vCPUs (AMD EPYC).", "Together these used 5.9 vCPU-hours.", "These runs were for 5 cuts of its faces together."]}}